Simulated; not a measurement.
{"step": "O–H → H on another O, sought towards the channel's middle, in a cell of charge +1", "site": "one of the stack's own O atoms", "place": "0.6 Å into the amorphous InGaZn₄O₇ from interface 1, amorphous InGaZn₄O₇ under amorphous HfO₂", "stack": "amorphous HfO₂ on amorphous InGaZn₄O₇", "series": ["a proton's hop in amorphous InGaZn₄O₇, towards the channel's middle, in a stack of amorphous HfO₂ on amorphous InGaZn₄O₇, by its depth at interface 1, amorphous InGaZn₄O₇ under amorphous HfO₂"], "model": "The clean cell has 263 atoms and is 11.0 × 11.0 Å in the plane. It repeats 14 Å of amorphous InGaZn₄O₇ and 12 Å of amorphous HfO₂, with no vacuum. The periodic stack has 14 Å of amorphous InGaZn₄O₇ and 12 Å of amorphous HfO₂, with two abrupt interfaces and no hydrogen. Both glasses were melted and quenched together, with walls to keep their cations from mixing, on the learned potential NEP89, and then annealed on the learned potential PET-MAD, while a restraint kept the layers from polarising along the normal. This one was chosen from 10 that r²SCAN relaxed, by their energies, gaps, built-in fields and odd coordinations. r²SCAN aged it by keeping whichever of 560 local disturbances lowered it, and relaxed its atoms and its period at a fixed area. It is one model of many possible local structures.", "method": "Plane-wave PAW DFT in our DFT code, with waves that fade out about a cutoff of 510 eV and end at 561, the one k-point (¼, ¼, ¼) and 0.01 eV of Gaussian smearing. A model of springs sketched routes for this step, with its possible partners and the sides from which they meet. A learned potential followed those, and proposed 2 routes. The meta-GGA r²SCAN took a single point at each one's top, and relaxed the ends of each, with all atoms free in a fixed lattice. It ran a climbing-image nudged elastic band of five inner images on 1 of them. The screened hybrid HSE06 then relaxed that route's ends and band again. The values in the double range-separated hybrid HISS are single points on HSE06's structures. A charge's periodic images are removed by this study's own solution of Komsa and Pasquarello's model for layered dielectrics. A band edge is the bulk's in the same functional, lined up by the potential in its layer. Every functional's start, top and end were solved with a search for lower electronic states. This is one step at one site of one model, and another mechanism can be lower. The energies have no vibrations, tunnelling or temperature.", "known_errors": "Against 10 measured activation energies of H₂'s reaction with dangling bonds and of the H's loss, with zero-point terms, HSE06 was 0.35 eV off on average (16% of their size). That missed our marks, but beat predicting no change between like cases. The others' mean misses were: HISS 0.36 eV (17%), r²SCAN 0.39 eV (18%). At the Si and Ge of a channel, its barriers counted from H₂ in the gas were on average 0.33 eV too low (21%), and its energies to free an H atom 0.48 eV too high (18%). Some of the measured barriers count from H₂ dissolved in the oxide, which could move that first error by 0.1 eV (6%) either way. Those are all in Si, SiGe, SiC or SiO₂, and no other material's, passivant's or step's energy was checked. In 162 cases drawn at random, a wider search from another seed found a top over 0.1 eV lower in r²SCAN for 11, by up to 1.05 eV (65% of its barrier). In 124 cases, VASP's r²SCAN barrier on the same structures differed by 0.01 eV on average (0.9%).", "conventions": "The reaction energy is the end's less the start's. Each is this route's own local minimum, with the reactants or the products side by side, and their lowest form can lie well under it. Atoms keep their numbers in the clean stack, but for added ones and the site's own H, which follow those, and z runs across the layers. Each near atom is given in one periodic image, so a bond may cross the cell's edge. An IAO charge is an atom's charge in our DFT code's intrinsic atomic orbitals. This thin cell's gap is wider than the bulk's, so it can hold a carrier on atoms that it would leave in a thick layer.", "bonds_in_HSE06": {"broken": ["O142–H264"], "formed": ["O111–H264"]}, "barrier_eV": {"HSE06": 0.09, "HISS": 0.11, "r²SCAN": 0.09}, "reverse_barrier_eV": {"HSE06": 0.14, "HISS": 0.18, "r²SCAN": 0.14}, "reaction_energy_eV": {"HSE06": -0.06, "HISS": -0.06, "r²SCAN": -0.05}, "agreement_of_the_functionals": {"spread_of_the_barrier": "0.02 eV, or 22% of HSE06's barrier", "all_give_the_reaction_energy_one_sign": true}, "paths": {"HSE06": {"distance_along_it_angstrom": [0.0, 0.19, 0.38, 0.56, 0.75, 0.97, 1.16], "uncorrected_energy_eV": [0.0, 0.01, 0.04, 0.09, 0.02, -0.04, -0.05], "lengths_angstrom": {"O111–H264": [1.6, 1.55, 1.43, 1.22, 1.06, 1.0, 0.99], "O142–H264": [1.01, 1.02, 1.05, 1.2, 1.43, 1.61, 1.67]}}, "r²SCAN": {"distance_along_it_angstrom": [0.0, 0.21, 0.4, 0.58, 0.79, 1.01, 1.21], "uncorrected_energy_eV": [0.0, 0.01, 0.04, 0.09, 0.02, -0.04, -0.05], "lengths_angstrom": {"O111–H264": [1.62, 1.57, 1.44, 1.23, 1.06, 1.01, 1.0], "O142–H264": [1.01, 1.02, 1.06, 1.21, 1.45, 1.62, 1.71]}}}, "hydrogen's_vibrations_in_r²SCAN": {"moving_atoms_with_all_others_held": ["H264"], "harmonic_modes_per_cm": {"start": [1013, 1184, 2695], "top": ["713i", 1336, 1382], "end": [861, 1064, 3022]}, "zero_point_energy_to_add_eV": {"barrier": {"H": -0.135, "D": -0.095}, "reverse_barrier": {"H": -0.138, "D": -0.098}, "reaction_energy": {"H": 0.003, "D": 0.002}}}, "electrons_in_HSE06": {"gap of amorphous InGaZn₄O₇, eV": 2.47, "start": {"iao_charges": {"H264": 0.35, "O111": -1.32, "O142": -0.78}}, "top": {"iao_charges": {"H264": 0.34, "O111": -1.22, "O142": -0.81}}, "end": {"iao_charges": {"H264": 0.35, "O111": -1.11, "O142": -0.84}}}, "ends_in_HSE06": {"start": [{"atom": "H264", "bonds_angstrom": {"O142": 1.008}}, {"atom": "O111", "bonds_angstrom": {"Zn53": 1.929, "Zn64": 1.932, "Zn62": 1.987}, "bond_angles_degrees": [87.9, 120.4, 122.4]}, {"atom": "O142", "bonds_angstrom": {"H264": 1.008, "Ga6": 1.895, "Hf174": 2.139}, "bond_angles_degrees": [105.6, 110.3, 136.3]}], "end": [{"atom": "H264", "bonds_angstrom": {"O111": 0.994}}, {"atom": "O111", "bonds_angstrom": {"H264": 0.994, "Zn64": 1.963, "Zn53": 1.977, "Zn62": 2.158}, "bond_angles_degrees": [88.1, 89.9, 103.1, 123.6, 127.1, 127.3]}, {"atom": "O142", "bonds_angstrom": {"Ga6": 1.825, "Hf174": 2.003}, "bond_angles_degrees": [136.6]}]}, "near_atoms_in_HSE06_angstrom": {"start": {"H264": [0.02, 0.1, 0.3], "O142": [0.15, 0.39, 1.26], "O111": [0.03, -0.62, -1.13], "Zn53": [0.12, -2.19, -0.01], "Ga6": [1.93, 1.03, 1.36], "Zn33": [-0.95, 2.02, -1.24], "Zn62": [1.63, 0.19, -1.97], "O104": [2.64, 0.3, -0.25], "Hf174": [-1.73, 0.92, 2.13], "O190": [-2.69, -0.42, 0.86], "Zn64": [-0.75, -0.72, -2.89], "O97": [-2.5, 0.82, -1.55], "O116": [-1.37, 2.64, 0.6], "O95": [0.92, 1.99, -2.15], "O92": [-1.77, -2.72, -0.01], "O201": [1.71, 2.82, 1.0], "Zn50": [3.02, -1.67, -0.35], "O240": [1.72, -3.09, -0.93], "O81": [-1.7, -0.63, 3.44], "O131": [2.93, 0.22, 2.64], "O109": [1.21, -1.03, -3.61], "O254": [1.06, -0.84, 3.91]}, "top, those over 0.1 Å from the start": {"H264": [0.0, 0.0, 0.0], "O142": [0.09, 0.4, 1.13]}, "end, those over 0.1 Å from the start": {"H264": [-0.07, -0.06, -0.39], "O111": [0.12, -0.66, -1.16], "Ga6": [1.81, 0.98, 1.31], "Zn33": [-0.95, 2.13, -1.23], "Zn62": [1.82, 0.28, -2.11]}}, "run_times": ["r²SCAN relaxation in our DFT code (263 atoms): 108 s on 16 vCPUs (AMD EPYC).", "r²SCAN single point with a search for lower states in our DFT code, 4 runs (263 to 264 atoms): 173 to 267 s each on 32 vCPUs (AMD EPYC).", "sketches of the reaction's routes from a model of springs: 5 s on 2 vCPUs (AMD EPYC).", "searches for saddles and their ends with a learned potential, and not DFT (264 atoms): 27 s on one shared H100.", "r²SCAN single point in our DFT code, 2 runs (264 atoms): 132 s each on 16 vCPUs (AMD EPYC).", "r²SCAN relaxation of a reaction's end in our DFT code, 4 runs (264 atoms): 267 to 457 s each on 16 vCPUs (AMD EPYC, Intel Xeon).", "r²SCAN elastic band in our DFT code (264 atoms): 982 s on 32 vCPUs (AMD EPYC).", "HSE06 relaxation in our DFT code (263 atoms): 42 s on one H200.", "HSE06 single point with a search for lower states in our DFT code (263 atoms): 1,211 s on 32 vCPUs (AMD EPYC).", "HSE06 relaxation of a reaction's end in our DFT code, 2 runs (264 atoms): 23 to 26 s each on one H100.", "HSE06 elastic band in our DFT code (264 atoms): 121 s on one H100.", "HSE06 single point with a search for lower states in our DFT code, 2 runs (264 atoms): 60 to 68 s each on one H200.", "HSE06 single point with a search for lower states in our DFT code (264 atoms): 67 s on one H100.", "HISS single point with a search for lower states in our DFT code, 3 runs (264 atoms): 83 to 103 s each on one H200.", "HISS single point with a search for lower states in our DFT code (263 atoms): 1,617 s on 32 vCPUs (AMD EPYC).", "r²SCAN displacements of hydrogen in our DFT code, 3 runs (264 atoms): 350 to 405 s each on 16 vCPUs (AMD EPYC)."]}